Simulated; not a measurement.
{"formula": "HfO2", "space_group": "P2_1/c", "property": "point defect", "of": {"defect": "Er on Hf's site"}, "method": {"name": "HSE06 supercell at one k-point, with the atoms relaxed from where r²SCAN left them after a search in PBEsol, and corrected for its size, with r²SCAN's changes of energy in a larger supercell of 144 atoms, with the 4f electrons of Er held in the core, as many as Er³⁺ has", "program": "VASP 6.6.1, with our DFT code for the band gap and the permittivities, and pydefect 0.10.1 for the correction", "known_error": "This sort of defect wasn't checked systematically, but donors' levels deeper than 0.1 eV were 0.3 eV from measured ones on average, and anion vacancies' 0.5 eV; any level at which the 4f shell of Er gains or loses an electron is missing, and so is any charge that needs one; it binds localised holes less deeply than our study in r²SCAN, by up to 2 eV in the widest gaps; those tests had no larger supercell and no relaxation in the hybrid. This method failed a later check on impurities of many sorts, though it would have passed without the cases in Ge. It missed 11 of 52 measured levels, and we allowed at most a fifth. With each missed one put at a band edge, it was off by 17% of the gap on average, and a guess of mid-gap by 24%. That leaves out 54 more, which it hadn't settled or hadn't been run for. Of the 33 in hosts other than Ge it missed 2, and was off by 9%, against that guess's 24%."}, "notes": ["Charges from +1 to −1 were calculated, in a supercell of 72 atoms whose images lie 9.5 Å apart. There, at one mean-value k-point, away from Γ, VASP relaxed 28 defect structures with PBEsol, and then, with r²SCAN, the best at each charge that the defect held. A relaxation stops, often at its first step in the second functional, once it is predicted to gain under 4 meV more in the first or 8 meV in the second, and that gain is counted. One that runs out of steps may have up to 50 meV left. The size correction (after Kumagai and Oba) uses a static permittivity of 15 to 20 by axis.", "The 4f electrons of Er are held in the core, so any band edge, level or trapping that they would bring is left out.", "This Er has no valence electron left to give once the defect's charge is −1, so at +1 the further holes are on the host's atoms. Only the nearest neighbours are listed, so longer bonds may be left out.", "The remaining notes are on the crystal's structure and ground state.", "The gap in r²SCAN is typically 20 to 30% too narrow, by our tests."], "caution": "Some of these results are doubtful; see the notes after them.", "values": {"host_band_gap_eV": 5.72, "stable_charges": null, "transition_levels": [{"charges": "+1/-1", "above_valence_band_eV": null, "below_conduction_band_eV": null}]}, "structure": {"cell": {"a": 5.115, "b": 5.181, "c": 5.296, "beta": 99.48}, "sites": [["Hf", "4e", 0.2238, 0.0419, 0.2918], ["O", "4e", 0.0519, 0.7424, 0.5216], ["O", "4e", 0.4302, 0.1667, 0.6556]], "relaxed_in": "r²SCAN", "starting_structure": "a measured one from the Crystallography Open Database"}, "ground_state": {"method": "r²SCAN", "program": "our DFT code", "energy_above_hull_meV_per_atom": 0, "magnetic_order": "none"}, "notes_on_the_results": {"notes": ["VASP then relaxed the perfect cell and three of the defect's structures in HSE06, on the same lattice. The perfect cell's atoms moved by up to 0.01 Å, which gained 0.02 eV, and the defect's structures were given the same moves beforehand. The valence-band top is the perfect cell's highest level, moved by r²SCAN's step from its k-point to the true top. The gap of 5.72 eV is HSE06's by our DFT code on r²SCAN's structure, plus the 0.03 eV by which relaxing widened it at the cell's k-point. These values leave out spin–orbit coupling, which hardly changes the ground state's gap.", "With r²SCAN, VASP also relaxed the states that are stable or nearly so in a larger supercell, of 144 atoms whose images lie 12.4 Å apart, and corrected them likewise. That changed their energies by +0.06 eV at +1, −0.01 eV at 0 and −0.01 eV at −1. HSE06 wasn't run in that cell, and its energies at those charges are given the same changes.", "As the Fermi level rises through the gap, the defect's charge seems to go from +1 to −1. (+1/−1) isn't settled: at a charge of 0, the study in r²SCAN, with self-interaction taken out, traps its hole, and the hybrid binds it less than that study does, and by under 0.6 eV if at all, starting from a structure from that study. Whatever that state's energy, the charges +1 and −1 cross 0.76 eV above the valence-band top and 4.95 eV below the conduction-band bottom, so the acceptor level is at least that deep. The charge of +1 may not be stable at all, since the state at a charge of 0 may lie lower.", "Counting from the valence-band top, the study from r²SCAN's energies, in HSE06's gap of 5.69 eV on r²SCAN's structure, has (+1/0) unsettled at 0.45 eV; (0/−1) at 0.77 eV. That study's energy at a charge of 0 isn't plain r²SCAN's, whose self-interaction tends to spread a carrier. The trapped hole's energy is taken from its orbital, as calculated in the same structure without that carrier.", "At a charge of −1, it has 7 O at 2.15 to 2.34 Å, where Hf had 7 O at 2.04 to 2.25 Å. At a charge of +1, it has 7 O at 2.16 to 2.31 Å, where Hf had 7 O at 2.04 to 2.25 Å, and one O atom has moved 1.0 Å off its site, and two O have formed a bond of 1.47 Å.", "The defect's own relaxation in HSE06 gained 0.04 eV at +1 and 0.00 eV at −1. With self-interaction taken out, the study in r²SCAN traps a hole 0.77 eV from the valence-band top, at a charge of 0. Methods can differ by half an eV or more on such a carrier, even on one structure.", "These further numbers aren't settled. A state at a charge of 0 isn't counted, since a carrier is bound less than in r²SCAN with its self-interaction taken out. If it is counted, then by HSE06's own states, at +1, 0 and −1, the metastable (0/−1) lies 0.47 eV above the valence-band top.", "HSE06 often makes so wide a gap too narrow, by a few tenths of an eV or, in the widest, by over 2 eV, so levels may lie further from one edge or both than is given, and one just inside the true gap may be missed.", "This defect has settled charges or levels only in r²SCAN, so no other functional confirms them.", "Across a series of dopants on Hf's site in this crystal, r²SCAN and HSE06 agree on the trend of the levels that both give as values. Among 7 dopants, 18 pairs of those levels have the same charges and lie at least 5% of the gap apart in some functional, and both put 18 of these pairs in the same order. That leaves out any level that one of them doesn't settle, on which they may agree less. On whether a dopant can turn positive, negative, both or neither anywhere in the gap, they agree for 7 of the 7 whose stable charges both give. DD-RSH-CAM has too few of those levels to be compared."]}, "run_times": {"this_property": ["Our DFT code, r²SCAN single point (12 atoms, 72 k-points): 15 s on 4 vCPUs (Intel Xeon).", "Our DFT code, HSE06 single point with band energies (12 atoms, 40 k-points, bands at 5 k-points): 63 s on 16 vCPUs (Intel Xeon).", "Our DFT code, r²SCAN single point with band energies (12 atoms, 126 k-points, bands at 4 k-points): 15 s on 4 vCPUs (Intel Xeon).", "Our DFT code, r²SCAN DFPT Γ-point phonons, permittivity and Born charges with their ground state (12 atoms, 72 k-points, further k-points of its own for the field's response): 29 s on 16 vCPUs (Intel Xeon).", "pydefect, finite-size charge corrections, 41 runs: 1 to 6 s each on 4 vCPUs, summing to 94 s.", "Its runs, timed or not, include those on the perfect crystal, and the semilocal search for the defect's structures."]}}